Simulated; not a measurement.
{"formula": "BaTm2Te4", "space_group": "Pnma", "property": "orbital make-up of the electronic states", "method": {"name": "r²SCAN+rVV10, with Löwdin's projections of the states", "program": "our DFT code", "known_error": "In our tests on 61 crystals, our DFT code and VASP agreed within 0.05 eV on a centre and 1 point on a share nine times in ten, but another choice of orbitals often changes a share by 10 to 60% of itself, and typically moves a centre by 0.1 eV, or by 0.3 for an early metal's d and 0.7 for a metal's p."}, "notes": ["Our DFT code projects the states on free atoms' orbitals, made orthogonal by Löwdin's method, and our own script averages over energy, so counts and shares are approximate.", "A shell's centre is the mean energy of the middle 80% of its filled states, over all its element's atoms, and its marks are the means around their 10% and 90% points. Its count includes its share of the bonds, so a formally empty shell has one too.", "Energies are from the valence-band top, and states are counted down to −17 eV. A shell may have gaps between its marks, so its centre is a mean and needn't be a level. Weight in a distant band can pull a mark far out, and the centre too.", "The shares of the highest filled and the lowest empty state are means over any states that are degenerate with them. Those within 0.3 eV can differ, since a flatter band nearby can outweigh that state.", "The rest of the states lies in shells that aren't named, such as most elements' outer s, or in no orbital, as between the atoms. Most metals' empty p shells aren't projected on, so their neighbours' counts and shares take in part of that weight.", "The empty d shell of Ba is projected on for the shares, and not for the counts.", "The d shells of Ba and Tm are wide enough to take in part of the neighbours' states, so their weight in the filled states can be too high.", "These states are calculated without spin–orbit coupling, which would split Ba 5p and Te 5p.", "The remaining notes are on the crystal's structure and ground state.", "Tm is calculated as trivalent, with its 4f electrons held in the core, so their moment and levels are left out. Its PAW file is pslibrary's, regenerated with an added f projector that was set by agreement with VASP.", "Tm's empty 4f level may really lie below the conduction band, and narrow the gap.", "Without spin–orbit coupling, a narrow gap in r²SCAN+rVV10 of a compound of Sb, Te, Hg or Tl can be too wide as well as too narrow.", "With spin–orbit coupling a gap in r²SCAN+rVV10 is usually too narrow, so it needn't be nearer the real one than the gap without.", "The ground state's values with spin–orbit coupling are our DFT code's without it, plus the changes that VASP finds in r²SCAN, since our DFT code can't add it with our PAW files that hold 4f electrons in the core."], "caution": "The crystal's structure or ground state is in some doubt; see the notes after the results.", "values": {"filled_shells": {"Ba 5p": {"electrons_per_atom": 6.0, "centre_eV": -13.35, "lower_mark_eV": -13.5, "upper_mark_eV": -12.8}, "Tm 5d": {"electrons_per_atom": 1.9, "centre_eV": null, "lower_mark_eV": null, "upper_mark_eV": -1.2}, "Te 5s": {"electrons_per_atom": 1.7, "centre_eV": -10.48, "lower_mark_eV": -11.0, "upper_mark_eV": -9.9}, "Te 5p": {"electrons_per_atom": 4.8, "centre_eV": -2.08, "lower_mark_eV": -3.5, "upper_mark_eV": -0.9}}, "shares_within_0.3_eV_of_the_valence_band_top_percent": {"Te 5p": 92, "Tm 5d": 4, "Ba 5d": 1, "the rest": 2}, "shares_within_0.3_eV_of_the_conduction_band_bottom_percent": {"Tm 5d": 57, "Ba 5d": 30, "Te 5p": 4, "the rest": 9}, "shares_of_the_highest_filled_state_percent": {"Te 5p": 94, "Tm 5d": 3, "the rest": 2}, "shares_of_the_lowest_empty_state_percent": {"Tm 5d": 58, "Ba 5d": 31, "Te 5p": 2, "the rest": 10}}, "structure": {"cell": {"a": 13.605, "b": 4.403, "c": 16.011}, "sites": [["Ba", "4c", 0.2381, 0.25, 0.1702], ["Tm", "4c", 0.0577, 0.25, 0.3903], ["Tm", "4c", 0.0815, 0.25, 0.9037], ["Te", "4c", 0.0909, 0.25, 0.5754], ["Te", "4c", 0.296, 0.25, 0.8426], ["Te", "4c", 0.3742, 0.25, 0.5286], ["Te", "4c", 0.472, 0.25, 0.2842]], "relaxed_in": "r²SCAN+rVV10", "starting_structure": "a measured one from the Crystallography Open Database"}, "ground_state": {"method": "r²SCAN+rVV10", "program": "our DFT code", "energy_above_hull_meV_per_atom": 0, "magnetic_order_without_4f_moments": "none"}, "notes_on_the_results": {"notes": ["Part of Tm 5d lies far down, among the s bands, which pull its lower mark down to −9.8 eV, and can pull its centre too, which comes out at −2.96 eV, so neither is given as a value.", "The highest energy at which Ba 5p holds most of the states is −13.16 eV, and the next band begins 1.70 eV above that.", "The remaining notes are on the crystal's structure and ground state.", "The ground state's band edges weren't searched for again with spin–orbit coupling, so its gap with that may be too wide."]}, "run_times": {"this_property": ["Our DFT code, r²SCAN+rVV10 single point with density of states, 2 runs (28 atoms, 54 k-points, 208-point k-mesh for the density of states): 3.1 min each on 16 vCPUs (AMD EPYC).", "Of these, the runs added for the analysis of the shells (methods run: r²SCAN+rVV10) used 50 vCPU-minutes.", "Of these, the runs added for the analysis of the band edges (methods run: r²SCAN+rVV10) used 50 vCPU-minutes.", "A calculation may also rest on runs that weren't added for it."]}}